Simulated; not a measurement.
{"formula": "BaIn2O4", "space_group": "P2_1/c", "property": "point defect", "of": {"defect": "interstitial O"}, "method": {"name": "HSE06 supercell at one k-point, with the atoms relaxed from where r²SCAN left them after a search in PBEsol, and corrected for its size, with r²SCAN's changes of energy in a larger supercell of 224 atoms", "program": "VASP 6.6.1, with our DFT code for the band gap and the permittivities, and pydefect 0.10.1 for the correction", "known_error": "This sort of defect wasn't checked systematically, but donors' levels deeper than 0.1 eV were 0.3 eV from measured ones on average, and anion vacancies' 0.5 eV; those tests had no larger supercell and no relaxation in the hybrid."}, "notes": ["Charges from 0 to −2 were calculated, in a supercell of 112 atoms whose images lie 11.7 Å apart. There, at one mean-value k-point, away from Γ, VASP relaxed 67 defect structures with PBEsol, and then, with r²SCAN, the best at each charge that the defect held. A relaxation stops, often at its first step in the second functional, once it is predicted to gain under 4 meV more in the first or 8 meV in the second, and that gain is counted. One that runs out of steps may have up to 50 meV left. The size correction (after Kumagai and Oba) uses a static permittivity of 16 to 33 by axis.", "Each charge's spin was chosen at a k-point that splits degenerate levels, and in PBEsol unless another came close there, so a higher one may be the true one. Only its likeliest places were calculated, so a lower one may have been missed. Only the nearest neighbours are listed, so longer bonds may be left out.", "The remaining notes are on the crystal's structure and ground state.", "The gap of an oxide of Zn, Cd, In or tetravalent Sn in r²SCAN is often half the real one."], "caution": "Some of these results are doubtful; see the notes after them.", "values": {"host_band_gap_eV": 2.78, "stable_charges": [0, -2], "further_charges_may_be_stable": true, "transition_levels": [{"charges": "0/-2", "above_valence_band_eV": 1.95, "below_conduction_band_eV": 0.83}]}, "structure": {"cell": {"a": 10.424, "b": 5.847, "c": 14.478, "beta": 110.06}, "sites": [["Ba", "4e", 0.0799, 0.2438, 0.4384], ["Ba", "4e", 0.2461, 0.7436, 0.3092], ["In", "4e", 0.0821, 0.2433, 0.1864], ["In", "4e", 0.2729, 0.7496, 0.5701], ["In", "4e", 0.3784, 0.2457, 0.6929], ["In", "4e", 0.4445, 0.2462, 0.4462], ["O", "4e", 0.0089, 0.0175, 0.2677], ["O", "4e", 0.0914, 0.6948, 0.4463], ["O", "4e", 0.1881, 0.0419, 0.6149], ["O", "4e", 0.2155, 0.5069, 0.6543], ["O", "4e", 0.2833, 0.2025, 0.8168], ["O", "4e", 0.367, 0.5755, 0.9803], ["O", "4e", 0.419, 0.0523, 0.065], ["O", "4e", 0.4614, 0.5958, 0.1917]], "relaxed_in": "r²SCAN", "starting_structure": "a calculated one from the Materials Project"}, "ground_state": {"method": "r²SCAN", "program": "our DFT code", "energy_above_hull_meV_per_atom": 20, "magnetic_order": "none"}, "notes_on_the_results": {"notes": ["VASP then relaxed the perfect cell and three of the defect's structures in HSE06, on the same lattice. The perfect cell's atoms moved by up to 0.03 Å, which gained 0.05 eV, and the defect's structures were given the same moves beforehand. The valence-band top is the perfect cell's highest level, moved by r²SCAN's step from its k-point to the true top. The gap of 2.78 eV is HSE06's by our DFT code on r²SCAN's structure, plus the 0.07 eV by which relaxing widened it at the cell's k-point.", "With r²SCAN, VASP also relaxed the states that are stable or nearly so in a larger supercell, of 224 atoms whose images lie 14.7 Å apart, and corrected them likewise. That changed their energies by 0.00 eV at 0, −0.04 eV at −1 and −0.08 eV at −2. HSE06 wasn't run in that cell, and its energies at those charges are given the same changes.", "As the Fermi level rises through the gap, the defect's charge goes from 0 to −2. (0/−2) lies 1.95 eV above the valence-band top and 0.83 eV below the conduction-band bottom. It takes more than one electron at once (negative U), and there the charge −1 lies 0.29 eV higher. No positive state was found to be stable in the gap.", "Counting from the valence-band top, the study from r²SCAN's energies, in HSE06's gap of 2.71 eV on r²SCAN's structure, has (0/−2) at 1.82 eV.", "At a charge of −2, it has 2 In at 2.06 to 2.10 Å and 2 Ba at 2.48 to 2.57 Å, and one O atom has moved 0.9 Å away from it. At a charge of 0, it has 1 O at 1.48 Å.", "The defect's own relaxation in HSE06 gained 0.04 eV at 0, 0.02 eV at −1 and 0.03 eV at −2.", "The following capture's numbers are only for information, and aren't settled, since one of its two states isn't counted as stable. At a charge of −2 the defect can capture a hole from the valence-band top, which frees 1.65 eV. The atoms then move, by 5.0 amu^½ Å in mass-weighted distance, and give 1.31 eV to phonons, so the emission peaks at 0.35 eV. Of that relaxation, 0.30 eV is the correction for the cell's size, mostly for the ions' polarisation beyond it. The motion and its forces are only those within the cell. By the forces that set off that motion, the phonons' mean energy is 35 meV, and so the Huang–Rhys factor is 37. That makes the band 0.51 eV wide at half its height in the cold, and 0.66 eV at 300 K. The two states' parabolas cross 0.02 eV up, which is the classical barrier to capture without light. Any error in HSE06's gap passes into these energies. This capture is at the level (−1/−2), 1.65 eV above the valence-band top and 1.12 eV below the conduction-band bottom. That isn't among the levels above, since the state at a charge of −1 misses being stable by 0.29 eV where it comes nearest. In that state, with one unpaired electron and 90% of the atoms' spin on two O, it has 2 In at 2.11 to 2.17 Å, 1 O at 2.15 Å and 2 Ba at 2.61 to 2.78 Å, and one O atom has moved 0.8 Å away from it.", "No run was made at a positive charge, since the search stops where PBEsol shows no level of the defect's own for more holes, so such a state isn't ruled out.", "HSE06 often makes so wide a gap too narrow, by a few tenths of an eV or, in the widest, by over 2 eV, so levels may lie further from one edge or both than is given, and one just inside the true gap may be missed.", "The remaining notes are on the crystal's structure and ground state.", "The crystal lies 20 meV per atom above another structure of this formula, one from OQMD in space group P2_1/m."]}, "run_times": {"this_property": ["Our DFT code, r²SCAN single point (56 atoms, 12 k-points): 59 s on 4 vCPUs (Intel Xeon Platinum 8124M).", "Our DFT code, HSE06 single point with band energies (56 atoms, 12 k-points, bands at 7 k-points): 13 min on 32 vCPUs (Intel Xeon).", "Our DFT code, r²SCAN single point with band energies (56 atoms, 30 k-points, bands at 4 k-points): 38 s on 4 vCPUs (Intel Xeon 6975P-C).", "Our DFT code, r²SCAN DFPT Γ-point phonons, permittivity and Born charges with their ground state (56 atoms, 18 k-points, further k-points of its own for the field's response): 10 min on 16 vCPUs (AMD EPYC).", "pydefect, finite-size charge corrections, 42 runs: 2 to 4 s each on 4 vCPUs, summing to 1.7 min.", "Its runs, timed or not, include those on the perfect crystal, and the semilocal search for the defect's structures."]}}